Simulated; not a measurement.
{"series": "CCCHCCF*, on the clean faces of conductors", "what_changes": "the face", "about": "These values are gathered from the members' own records, and the series may have further members that aren't given here. A pair of members is compared in the methods that have both. The methods disagree on it if two put it in opposite orders, each by more than any stated margin, and it's otherwise too close to tell if one is within that margin. Signs are counted likewise. A percentage is null where the mean size is within the margin. Agreement between methods doesn't show that they're right.", "quantities": [{"quantity": "the energy of 5 CH4(g) + HF(g) → CCCHCCF* + 10 H2(g), in eV", "methods_and_checks": ["Plane-wave PAW DFT. rev-vdW-DF2 made the structures and vibrations, from starts that learned potentials proposed, and r²SCAN+rVV10, optB88-vdW and RPBE are single points on those structures. optB88-vdW is close kin to rev-vdW-DF2, so their agreement shows little, and RPBE has no dispersion, so it binds large fragments too weakly. A star marks what is adsorbed. Each fragment is alone in its cell on a clean face, where a film that grows is crowded and rough. Energies are electronic, with no zero-point energy unless they say so. Against 9 binding energies of H, O and small molecules on Ru, Rh and Ir, derived from measurements, the mean absolute error was 0.33 eV (29% of the mean size) in rev-vdW-DF2, 0.49 (43%) in r²SCAN+rVV10, 0.33 (29%) in optB88-vdW and 0.29 (25%) in RPBE. In rev-vdW-DF2, all of them were too strong. RPBE's error is mostly that of NH₃ and two alkanes, which it binds too weakly or not at all. In rev-vdW-DF2, 7 differences between them of over 0.2 eV (0.61 on average) were 25% off, and 100% had the right sign. So rev-vdW-DF2 missed our pass mark (0.2 eV and 25%, with differences under 50% off and 85% right in sign). Trends between faces are barely tested. No measured case had a halogen, a precursor or a large ligand, or was on Mo or a compound."], "members": [{"member": "θ-CuAl₂(001)", "rev-vdW-DF2": 7.76, "r²SCAN+rVV10": 8.51, "optB88-vdW": 7.47, "RPBE": 9.06}, {"member": "θ-CuAl₂(101)", "rev-vdW-DF2": 8.7, "r²SCAN+rVV10": 9.49, "optB88-vdW": 8.5, "RPBE": 10.13}], "agreement": {"margin": 0.05, "all methods but RPBE": {"on_each_member's_sign": {"agree": 2, "disagree": 0}, "on_each_pair's_order": {"agree": 1, "disagree": 0}}, "all methods": {"on_each_member's_sign": {"agree": 2, "disagree": 0}, "on_each_pair's_order": {"agree": 1, "disagree": 0}}, "r²SCAN+rVV10 against rev-vdW-DF2": {"on_each_member's_sign": {"agree": 2, "disagree": 0}, "on_each_pair's_order": {"agree": 1, "disagree": 0}, "mean_difference": 0.77, "mean_absolute_difference_as_percent_of_the_mean_size": 9.4, "mean_absolute_difference_in_changes_between_members_as_percent_of_their_mean_size": 4.3}, "optB88-vdW against rev-vdW-DF2": {"on_each_member's_sign": {"agree": 2, "disagree": 0}, "on_each_pair's_order": {"agree": 1, "disagree": 0}, "mean_difference": -0.245, "mean_absolute_difference_as_percent_of_the_mean_size": 3.0, "mean_absolute_difference_in_changes_between_members_as_percent_of_their_mean_size": 9.6}, "RPBE against rev-vdW-DF2": {"on_each_member's_sign": {"agree": 2, "disagree": 0}, "on_each_pair's_order": {"agree": 1, "disagree": 0}, "mean_difference": 1.37, "mean_absolute_difference_as_percent_of_the_mean_size": 16.6, "mean_absolute_difference_in_changes_between_members_as_percent_of_their_mean_size": 13.8}}}]}